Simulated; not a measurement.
{"formula": "RbLiUTe3", "space_group": "Cmcm", "property": "orbital make-up of the electronic states", "method": {"name": "r²SCAN+rVV10, with Löwdin's projections of the states", "program": "our DFT code", "known_error": "In our tests on 61 crystals, our DFT code and VASP agreed within 0.05 eV on a centre and 1 point on a share nine times in ten, but another choice of orbitals often changes a share by 10 to 60% of itself, and typically moves a centre by 0.1 eV, or by 0.3 for an early metal's d and 0.7 for a metal's p."}, "notes": ["Our DFT code projects the states on free atoms' orbitals, made orthogonal by Löwdin's method, and our own script averages over energy, so counts and shares are approximate.", "A shell's centre is the mean energy of the middle 80% of its filled states, over all its element's atoms, and its marks are the means around their 10% and 90% points. Its count includes its share of the bonds, so a formally empty shell has one too.", "Energies are from the valence-band top, and states are counted down to −12 eV, or −17 for Rb 4p, U 6d, Te 5s and Te 5p. A shell may have gaps between its marks, so its centre is a mean and needn't be a level. Weight in a distant band can pull a mark far out, and the centre too.", "In reality the 5f states of U are much changed by spin–orbit coupling and by correlation, which are left out, so their figures are only a rough guide.", "The shares of the highest filled and the lowest empty state are means over any states that are degenerate with them. Those within 0.3 eV can differ, since a flatter band nearby can outweigh that state.", "The rest of the states lies in shells that aren't named, such as most elements' outer s, or in no orbital, as between the atoms. Most metals' empty p shells aren't projected on, so their neighbours' counts and shares take in part of that weight.", "The d shell of U is wide enough to take in part of the neighbours' states, so its weight in the filled states can be too high.", "These states are calculated without spin–orbit coupling, which would split Rb 4p and Te 5p.", "The remaining notes are on the crystal's structure and ground state.", "A partly filled 5f shell has several states in r²SCAN, and a calculation can end in one that is up to 0.1 eV per atom above the lowest, with another gap and another ranking of the magnetic orders.", "The ground state's moments on uranium are the spins alone, without the orbital moments that spin–orbit coupling brings. The real moments on uranium, and their order, may be quite different, or they may vanish.", "With moments on an open 5f shell, the gap in r²SCAN+rVV10 was typically one to two thirds of HSE06's in our tests, both without spin–orbit coupling, which may narrow them.", "With spin–orbit coupling a gap in r²SCAN+rVV10 is usually too narrow, so it needn't be nearer the real one than the gap without.", "r²SCAN+rVV10 can choose the wrong magnetic order, or give one to a crystal that really has none."], "caution": "The crystal's structure or ground state is in some doubt; see the notes after the results.", "values": {"filled_shells": {"Rb 4p": {"electrons_per_atom": 6.0, "centre_eV": -11.13, "lower_mark_eV": -11.3, "upper_mark_eV": -10.7}, "U 6d": {"electrons_per_atom": 2.5, "centre_eV": null, "lower_mark_eV": null, "upper_mark_eV": -1.4}, "U 5f": {"electrons_per_atom": 2.9, "centre_eV": -0.61, "lower_mark_eV": -1.6, "upper_mark_eV": -0.2}, "Te 5s": {"electrons_per_atom": 1.7, "centre_eV": -10.2, "lower_mark_eV": -10.8, "upper_mark_eV": -9.4}, "Te 5p": {"electrons_per_atom": 4.6, "centre_eV": -1.8, "lower_mark_eV": -3.0, "upper_mark_eV": -0.9}}, "shares_within_0.3_eV_of_the_valence_band_top_percent": {"U 5f": 79, "Te 5p": 18, "U 6d": 2, "the rest": 1}, "shares_within_0.3_eV_of_the_conduction_band_bottom_percent": {"U 5f": 80, "Te 5p": 15, "U 6d": 3, "Te 5s": 1, "the rest": 2}, "shares_of_the_highest_filled_state_percent": {"U 5f": 65, "Te 5p": 33, "the rest": 1}, "shares_of_the_lowest_empty_state_percent": {"U 5f": 86, "Te 5p": 12, "the rest": 1}}, "structure": {"cell": {"a": 4.528, "b": 15.395, "c": 11.727}, "sites": [["Rb", "4c", 0, 0.255, 0.25], ["Li", "4c", 0, 0.5389, 0.25], ["U", "4a", 0, 0, 0], ["Te", "4c", 0, 0.9405, 0.25], ["Te", "8f", 0, 0.37, 0.5493]], "relaxed_in": "r²SCAN+rVV10", "starting_structure": "a calculated one from the Open Quantum Materials Database"}, "ground_state": {"method": "r²SCAN+rVV10", "program": "our DFT code", "energy_above_hull_meV_per_atom": 5, "magnetic_order": "antiferromagnetic"}, "notes_on_the_results": {"notes": ["Part of U 6d lies far down, among the s bands, which pull its lower mark down to −10.2 eV, and can pull its centre too, which comes out at −3.10 eV, so neither is given as a value.", "The highest energy at which Rb 4p holds most of the states is −11.01 eV, with no empty range between that and the next filled states.", "The remaining notes are on the crystal's structure and ground state.", "The ground state's band edges weren't searched for again with spin–orbit coupling, so its gap with that may be too wide."]}, "run_times": {"this_property": ["Our DFT code, r²SCAN+rVV10 single point with density of states, with its SCF unconverged (24 atoms, 48 k-points, 280-point k-mesh for the density of states, spin-polarised): 9.7 min on 16 vCPUs (Intel Xeon).", "Our DFT code, r²SCAN+rVV10 single point with density of states (24 atoms, 48 k-points, 280-point k-mesh for the density of states, spin-polarised): 14 min on 32 vCPUs (Intel Xeon).", "Together these used 9.8 vCPU-hours."]}}